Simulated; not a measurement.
{"formula": "Na2PbNpS4", "space_group": "P2/m", "property": "band gap", "method": {"name": "HSE06, without phonons or spin–orbit coupling", "program": "dft", "known_error": "We have no test on such magnets, and in our tests on four magnetic dioxides of actinides HSE06 missed the measured gap by 0.3 eV on average."}, "notes": ["Whether the gap is direct is judged in the zone of the magnetic cell, which is twice as large as the crystal's primitive cell and folds its bands.", "Spin–orbit coupling, which is left out, splits a partly filled f shell, and may change this gap markedly.", "The remaining notes are on the crystal's structure and ground state.", "A partly filled 5f shell has several states in r²SCAN, and a calculation can end in one that is up to 0.1 eV per atom above the lowest, with another gap and another ranking of the magnetic orders.", "The ground state's moments on neptunium are the spins alone, without the orbital moments that spin–orbit coupling brings. The real moments on neptunium, and their order, may be quite different, or they may vanish.", "r²SCAN puts the filled 5f levels of neptunium too high and the empty ones too low, so the real gap may be much wider than r²SCAN's.", "r²SCAN can choose the wrong magnetic order, or give one to a crystal that really has none."], "caution": "The crystal's structure or ground state is in some doubt; see the notes after the results.", "values": {"band_gap_eV": 1.68, "gap_type": "indirect", "least_direct_gap_eV": 1.84, "band_gap_with_spin_orbit_eV": null}, "structure": {"cell": {"a": 6.979, "b": 4.083, "c": 7.219, "beta": 109.43}, "sites": [["Na", "1a", 0, 0, 0], ["Na", "1f", 0, 0.5, 0.5], ["Pb", "1e", 0.5, 0.5, 0], ["Np", "1g", 0.5, 0, 0.5], ["S", "2m", 0.2662, 0, 0.7258], ["S", "2n", 0.2698, 0.5, 0.2739]], "relaxed_in": "r²SCAN", "starting_structure": "a calculated one from the Alexandria database"}, "ground_state": {"method": "r²SCAN", "program": "dft", "energy_above_hull_meV_per_atom": 20, "band_gap_eV": 0.87, "band_gap_with_spin_orbit_eV": 0.82, "magnetic_order": "antiferromagnetic", "kind_of_order_is_decided_in_this_method": false}, "notes_on_the_results": {"notes": ["HSE06 with spin–orbit coupling isn't set up here for magnets. The change that the coupling makes in r²SCAN would leave a gap of 1.62 eV, but what it does to this partly filled shell there needn't hold in HSE06.", "The remaining notes are on the crystal's structure and ground state.", "The magnetic order is undecided, since the lowest states are too close to rank with confidence.", "The gap depends on the order: in r²SCAN and on the same k-points, another state, with a net moment of 3.0 μB per formula unit, has a gap that is 0.13 eV narrower."]}, "run_times": {"this_property": ["HSE06 single point with band energies, 2 runs (16 atoms, 30 k-points, bands at 8 k-points, spin-polarised): 14 to 16 min each on 16 vCPUs (Intel Xeon).", "PBEsol+U single point, 2 runs (16 atoms, 8 k-points, spin-polarised): 15 to 48 s each on 4 vCPUs (Intel Xeon).", "PBEsol+U search for the lowest filling of the orbitals (16 atoms, 8 k-points, spin-polarised, light settings): 87 s on 4 vCPUs (Intel Xeon).", "Together these used 8.3 vCPU-hours."]}}